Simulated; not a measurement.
{"formula": "CrMn2B6", "space_group": "Immm", "property": "plasma frequency and Fermi velocity", "method": {"name": "r²SCAN", "program": "The DFT code and BoltzTraP2 26.3.1", "known_error": "In our tests on 28 metals, its plasma frequencies missed the measured ones by 13% in the median and were mostly too high, most of all in the magnets Fe and FeSn, at 1.7 and 2.6 times the measured."}, "notes": ["BoltzTraP2 interpolated the bands from 1272 irreducible k-points. The sums over the Fermi surface are at 300 K, without spin–orbit coupling. The plasma frequency is Drude's, unscreened. All electrons are taken to have one mean free path λ, which isn't calculated. Correlations that make electrons heavier are left out.", "The remaining notes are on the crystal's structure and ground state.", "r²SCAN puts the magnetic metals Cr, Fe and Co too low in energy beside many of their compounds, so one that has been made can seem unstable, most of all where that element is among its competing phases."], "structure": {"cell": {"a": 2.766, "b": 4.92, "c": 9.7}, "sites": [["Cr", "2a", 0, 0, 0], ["Mn", "4j", 0.5, 0, 0.369], ["B", "4h", 0, 0.1792, 0.5], ["B", "8l", 0, 0.3195, 0.3222]], "relaxed_in": "r²SCAN", "starting_structure": "a calculated one from the Alexandria database"}, "values": {"plasma_frequency_eV": 1.8, "rms_fermi_velocity_1e5_m_per_s": 3.03, "resistivity_times_mean_free_path_1e-16_ohm_m2": 51.4, "lowest_plasma_frequency_eV": 1.47, "highest_plasma_frequency_eV": 2.15, "resistivity_times_mean_free_path_along_best_axis_1e-16_ohm_m2": 37.7, "resistivity_times_mean_free_path_along_worst_axis_1e-16_ohm_m2": 78.2}, "ground_state": {"method": "r²SCAN", "program": "dft", "energy_above_hull_meV_per_atom": 131, "magnetic_order": "none"}, "notes_on_the_results": {"notes": ["The plasma frequency is 2.15 eV along a, 1.70 along b and 1.47 along c, with a root mean square of 1.80. On their own k-mesh, these sums have 0.098 states per eV and atom at the Fermi level.", "The resistivity times λ is 37.7 × 10⁻¹⁶ Ω m² along a, 52.5 along b and 78.2 along c, with a harmonic mean of 51.4."]}, "run_times": {"this_property": ["r²SCAN single point with band energies (9 atoms, 648 k-points, bands at 188 k-points): 19 s on 4 vCPUs (Intel Xeon).", "r²SCAN single point with band energies, 4 runs (9 atoms, 648 k-points): from 7 s to 14 s (both of those: bands at 320 k-points) on 16 vCPUs, summing to 39 s.", "BoltzTraP2, band interpolation and Boltzmann transport, 3 runs (9 atoms): from 3 s (5 bands, 188 irreducible k-points) to 9 s (5 bands, 1,272 irreducible k-points) on 4 vCPUs (AMD EPYC), summing to 15 s.", "Together these used 13 vCPU-minutes."]}}